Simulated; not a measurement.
{"property": "capture of carriers at a defect's level", "host": "α-quartz SiO₂", "formula": "SiO2", "space_group": "P3_221", "defect": "C on a site of O next to S on a site of O", "symbol": "C_O–S_O", "level": "(+3/+2)", "series": ["Capture at the levels of C_O–S_O in α-quartz SiO₂", "Capture at the (+3/+2) level of C_O in α-quartz SiO₂, alone and with a neighbouring defect", "Capture at the (+3/+2) level of S_O in α-quartz SiO₂, alone and with a neighbouring defect"], "method": "Every value is calculated by DFT, and not measured, in our plane-wave PAW DFT code. Each is under its method's name: the screened hybrid HSE06; DD-r²SCAN, which is r²SCAN with a share of 1/ε∞ = 0.417 of unscreened exact exchange; the middle-range hybrid HISS; or plain r²SCAN, whose gap is too narrow. The cell has 144 sites, on r²SCAN's lattice, with one mean-value k-point and smooth cutoffs centred on 510 eV (HSE06 and HISS) and 540 eV (DD-r²SCAN and r²SCAN). Each charge's start came from a search of many sites, shapes and spins in r²SCAN and HSE06, on an earlier build. HSE06 relaxed those starts. To find two states that a downhill path joins, one charge's structure is then given the other charge and relaxed. Each method relaxed both states at those spins, and followed each along the line through the minima, with closed shells kept unpolarised. Lower electronic states were searched for at both minima's structures, and not at the other points. The points take a looser SCF tolerance than the default, which moved a test's energy by under 0.2 meV. Where the carrier leaves its orbital on the defect, the difference of the two curves is extended as a straight line. Levels have Kumagai and Oba's correction (Phys. Rev. B 89, 195205), and count from that method's own band edges. The ions beyond the cell are added, as a second vibration that a point charge displaces, to the relaxation energies, Huang–Rhys factors, light, barriers and cross-sections. Cross-sections follow Alkauskas, Yan and Van de Walle (Phys. Rev. B 90, 075202), on each method's anharmonic curves. All take HSE06's electron–phonon coupling with the bands within 26 meV of the edge, uncorrected for the cell's charge, and a point charge's Sommerfeld factor at HSE06's harmonic mean mass. That analysis is by our own code. There is no spin–orbit coupling, dispersion term, vibrational entropy or narrowing of the gap by vibrations.", "lab_check": {"result": "This kind missed most of the marks that were set before it was compared with measurements. Only its levels passed. The figures are HSE06's, mostly for Si, Ge and GaN, and no gate oxide or silicon nitride was checked.", "levels": "Passed in HSE06 and DD-r²SCAN, and missed in the other two. 55 of 57 were found, and missed by 0.13 eV on average (10% of the gap), and by up to 0.67. DD-r²SCAN's missed by 0.13, HISS's by 0.18 and r²SCAN's by 0.28. Differences within a host missed by 0.14 eV, which is 90% of their mean size, though those over 0.2 eV had the right sign in 93% of pairs. The only three in oxides (Ga₂O₃ and ZnO) were all about 0.4 eV too shallow (34 to 71% of their depth). HSE06's gaps of GaN and AlN are 8% too narrow, and the other hybrids' 5 to 16% too wide. Oxides' gaps may be further off.", "relaxation_energies": "Missed. 20 were too large by 0.17 eV on average (53% of the measured mean), as an offset and not a factor, and the other hybrids' were larger still. In GaN about 0.07 eV of that comes from how the measured ones are defined. Changes within a host were good to 28%, and those over 0.1 eV had the right sign in 96% of pairs. Ten phonon energies were 37% too low, largely as they leave out the ions beyond the cell.", "light": "Missed. All 16 energies were too low, by 0.45 eV on average (17%; DD-r²SCAN's missed by 12% and HISS's by 11%) and by up to 1.3 in ZnO, though changes over 0.2 eV within a host all had the right sign. Ten widths in GaN were within 11% on average, but their order was unreliable.", "cross_sections": "Missed badly. 30 of 44 got a value. The 16 that release under three times their relaxation energy were off by a median factor of 10, and by up to 10⁵. The other 14 were off by a median factor of about 6,000, and by up to 10¹⁰ or more, nearly all too low, as were all 7 at attractive centres.", "barriers": "Missed. The cross-sections' own had a value for only 11, which missed by 0.02 eV on average, or as much as their size. Of the 16 classical barriers on the curves, 8 were under 0.1 eV, and the rest were 0.12 to 2.3 eV. So a high barrier or a small cross-section here doesn't show that the real capture is slow."}, "known_error": "A random sample, of 69 levels of 25 defects, was repeated in HSE06 in a cell about twice as large, at one k-point. In gaps over 2 eV the levels moved by 0.3% of the gap on average, the relaxation energies by 1.5% of their mean and the barriers by 5% of theirs. In narrower gaps those were 1.3%, 7% and 27%, the last mostly in a few cases. Cross-sections typically moved under twofold, but at worst by over 10⁵ (in Ge). By the later, fuller set of those repeats, about one in nine distances between the minima, and one in seven Huang–Rhys factors, moved by 10% or more. Searching 26 crossings in all coordinates changed their barriers by about 20% of their mean, and lowered 5 by over 0.1 eV. In a small cell, VASP's HSE06 repeated 172 sums of the two relaxation energies to 0.3% of their mean in the wider gaps, and to 0.5% in the narrower. In one more it ended in another electronic state, and was 55% higher. A barrier that rests on an extended curve is rough. Searching 61 defects again, with three times the random moves, found a lower state at 7 of their 183 stable charges (4%).", "definitions": "Q is the mass-weighted distance along the straight line from the higher charge's minimum (x = 0) to the lower's (x = 1). A charge's relaxation energy is its energy at the other's structure above its own minimum. Its phonon energy is from the cell's curvature along Q about that minimum, and its Huang–Rhys factor counts the phonons in its relaxation. A barrier on the curves is the least classical energy at which the two states meet, with the carrier at its band's edge. Tunnelling or a crossing off the line can make a real activation energy far lower, and a repulsive centre's field adds to it. Marcus's is (released − λ)²/4λ, for the mean relaxation energy λ, where the two are within twofold. A capture is inverted if it releases more than the final charge's relaxation energy. Light's energies are vertical ones, between the level and that band's edge. They're given where they lie in the gap and both charges keep the carrier on the defect, and don't show that it glows. A width is at half height, for a Gaussian. It takes one vibration along the line for all those in the cell, and so is narrower than they would give wherever soft and stiff ones both take part. A cross-section is for direct capture by many phonons alone, into one final structure, and is the coefficient over √(3kT/m), with the density-of-states mass. It leaves out capture through excited or hydrogen-like states, other vibrations, Auger capture and light, so a real one can be far larger. The carrier is taken to be in its band, though many oxides trap holes by themselves. A host's atom between the sites, with an empty site beside it, has sometimes just swung aside by about 1 Å, with its bonds whole. A small v is a vacancy.", "notes_with_values_in_HSE06_unless_they_name_another_method": ["Some of these results are doubtful; see the notes after them."], "band_gap_eV": {"HSE06": 7.82, "DD-r²SCAN": 10.58, "HISS": 8.97, "r²SCAN": 6.61}, "level_above_valence_band_eV": {"HSE06": 0.19, "DD-r²SCAN": 1.91, "HISS": 0.82, "r²SCAN": -0.57}, "distance_between_the_minima_u½Å": {"HSE06": 6.18, "DD-r²SCAN": 6.75, "HISS": 6.61, "r²SCAN": 5.89}, "longest_move_of_an_atom_Å": {"HSE06": 0.72, "DD-r²SCAN": 0.73, "HISS": 0.73, "r²SCAN": 0.7}, "part_of_each_relaxation_energy_from_ions_beyond_the_cell_eV": 0.33, "states": [{"charge": 3, "net_spin_μB": 1, "structure_in_HSE06": "One C lies 0.30 Å from a 2-fold site of O, with 1 S at 1.56 Å and 2 Si at 1.90 Å. One Si lies between the sites, with 3 O at 1.57 to 1.76 Å and 1 C at 1.90 Å. One S lies between the sites, with 1 C at 1.56 Å, 7 O at 2.74 to 3.39 Å and 4 Si at 2.96 to 3.41 Å. A 4-fold site of Si is empty, 1.49 Å from the C, 1.52 Å from the Si and 1.66 Å from the S. A 2-fold site of O is empty, 2.56 Å from the C, 3.12 Å from the Si and 1.47 Å from the S. The two empty sites are 1.62 Å apart. Only an atom's twelve nearest neighbours are counted, and others may be as near as the last.", "relaxation_is_a_rough_one_from_an_extended_curve_in": "r²SCAN", "relaxation_energy_eV": {"HSE06": 1.51, "DD-r²SCAN": 1.83, "HISS": 1.75, "r²SCAN": 1.31}, "phonon_energy_meV": {"HSE06": 19, "DD-r²SCAN": 19, "HISS": 19, "r²SCAN": 19}, "Huang_Rhys_factor": {"HSE06": 65.0, "DD-r²SCAN": 82.0, "HISS": 78.0, "r²SCAN": 55.0}}, {"charge": 2, "net_spin_μB": 0, "structure_in_HSE06": "One C lies 0.40 Å from a 2-fold site of O, with 1 S at 1.62 Å and 2 Si at 1.87 to 1.91 Å. One Si lies between the sites, with 3 O at 1.58 to 1.79 Å and 1 C at 1.87 Å. One S lies between the sites, with 1 C at 1.62 Å, 2 Si at 2.36 to 2.99 Å and 4 O at 2.83 to 3.02 Å. A 4-fold site of Si is empty, 1.30 Å from the C, 1.43 Å from the Si and 1.76 Å from the S. A 2-fold site of O is empty, 2.34 Å from the C, 3.02 Å from the Si and 1.31 Å from the S. The two empty sites are 1.62 Å apart.", "relaxation_energy_eV": {"HSE06": 1.79, "DD-r²SCAN": 1.76, "HISS": 1.8, "r²SCAN": 1.73}, "phonon_energy_meV": {"HSE06": 29, "DD-r²SCAN": 27, "HISS": 28, "r²SCAN": 29}, "Huang_Rhys_factor": {"HSE06": 53.0, "DD-r²SCAN": 56.0, "HISS": 56.0, "r²SCAN": 52.0}}], "electron_capture": {"reaction": "C_O–S_O(+3) + e⁻ → C_O–S_O(+2)", "centre": "attractive", "energy_released_eV": {"HSE06": 7.63, "DD-r²SCAN": 8.67, "HISS": 8.15, "r²SCAN": 7.18}, "barrier_on_the_curves_eV": {"HSE06": "over 2.5", "DD-r²SCAN": "over 2.5", "HISS": "over 2.5", "r²SCAN": "over 2.5"}, "Marcus's_barrier_eV": {"HSE06": "over 2.5", "DD-r²SCAN": "over 2.5", "HISS": "over 2.5", "r²SCAN": "over 2.5"}, "emitted_light_eV": {"HSE06": 5.85, "DD-r²SCAN": 6.91, "HISS": 6.36, "r²SCAN": 5.45}, "its_width_at_0_K_eV": {"HSE06": 0.54, "DD-r²SCAN": 0.53, "HISS": 0.53, "r²SCAN": 0.54}, "absorbed_light_that_frees_the_carrier_eV": {"DD-r²SCAN": 10.5}, "doubts_on_the_cross_section": "In HSE06 the capture releases over three times its relaxation energy, where one vibration gives far too little, and other routes usually take over. An attractive centre often captures much faster through its hydrogen-like states.", "direct_multiphonon_cross_section_at_300_K_cm²": {"HSE06": "under 1e-24", "DD-r²SCAN": "under 1e-24", "HISS": "under 1e-24", "r²SCAN": "under 1e-24"}, "in_HSE06": {"coupling_eV_per_u½Å": 0.064, "coupling_taken_at": "C_O–S_O(+2)", "Sommerfeld_factor_at_300_K": 76.0}}, "hole_capture": {"reaction": "C_O–S_O(+2) + h⁺ → C_O–S_O(+3)", "centre": "repulsive", "energy_released_eV": {"HSE06": 0.19, "DD-r²SCAN": 1.91, "HISS": 0.82, "r²SCAN": -0.57}, "barrier_on_the_curves_eV": {"DD-r²SCAN": 0.0}, "Marcus's_barrier_eV": {"HSE06": 0.32, "DD-r²SCAN": 0.0, "HISS": 0.13, "r²SCAN": 0.72}, "emitted_light_eV": {"DD-r²SCAN": 0.08}, "absorbed_light_that_frees_the_carrier_eV": {"HSE06": 1.98, "DD-r²SCAN": 3.67, "HISS": 2.62, "r²SCAN": 1.16}, "doubts_on_the_cross_section": "A point charge overstates the repulsion of so heavy or weakly screened a carrier.", "direct_multiphonon_cross_section_at_300_K_cm²": {"HSE06": "under 1e-24", "HISS": "under 1e-24", "r²SCAN": "under 1e-24"}, "in_HSE06": {"coupling_eV_per_u½Å": 0.0099, "coupling_taken_at": "C_O–S_O(+2)", "Sommerfeld_factor_at_300_K": 9.7e-17}}, "agreement_between_methods": {"the_level_lies": {"in the gap's lower half": "HSE06, DD-r²SCAN and HISS", "outside the gap": "r²SCAN"}, "the_lower_barrier_on_the_curves_is": {"the hole's": "HSE06, DD-r²SCAN, HISS and r²SCAN"}, "the_electron's_capture_is": {"inverted": "HSE06, DD-r²SCAN, HISS and r²SCAN"}, "the_hole's_capture_is": {"not inverted": "HSE06, HISS and r²SCAN", "inverted": "DD-r²SCAN"}, "range_of_λ_among_the_hybrids_as_percent_of_its_mean": 8}, "atoms_in_HSE06": {"orbital_that_takes_the_carrier": "By Löwdin's projections at x = 0.43 and one k-point, which can make like atoms differ, it has 61% on S1 (mostly p) and 10% on C1 (mostly p), and 1% on the half of the atoms that is furthest from the defect.", "bonds_and_near_distances_that_change_most_Å_from_+3_to_+2": ["Si3–S1 3.215 → 2.365", "C1–S1 1.559 → 1.616", "Si3–O4 1.535 → 1.572", "O5–Si4 1.669 → 1.633", "O3–Si1 1.758 → 1.793", "C1–Si1 1.902 → 1.868"], "columns": "atom | place at x = 0, in Å from the defect's middle | move to x = 1, in Å | moments at x = 0 and 1, in μB | Bader charges likewise", "nearest_atoms": ["C1 | 0.34 -0.65 0.83 | -0.02 0.13 -0.16 | 0.08 0.00 | -1.72 -1.61", "Si1 | -1.55 -0.47 0.74 | 0.01 0.10 -0.08 | 0.06 0.00 | 3.25 3.23", "S1 | 1.20 0.23 -0.13 | 0.08 -0.01 -0.28 | 0.65 0.00 | 0.97 0.21", "O1 | -1.82 1.06 0.92 | -0.08 0.08 -0.07 | 0.01 0.00 | -1.66 -1.66", "O2 | -1.88 -1.10 -0.67 | -0.06 0.06 -0.05 | 0.01 0.00 | -1.66 -1.66", "O3 | -2.27 -1.47 1.99 | -0.01 0.09 -0.05 | 0.01 0.00 | -1.69 -1.70", "Si2 | 1.12 -2.11 1.76 | -0.01 0.15 -0.13 | 0.05 0.00 | 3.28 3.27", "Si3 | 1.14 2.70 -2.19 | -0.15 -0.58 0.39 | 0.01 0.00 | 3.27 3.21", "O4 | -0.10 2.62 -3.10 | -0.12 -0.29 0.31 | 0.00 0.00 | -1.66 -1.67", "O5 | 1.03 3.31 -0.76 | 0.04 -0.08 0.09 | 0.01 0.00 | -1.65 -1.66", "Si4 | 2.03 4.45 -0.06 | 0.02 -0.05 -0.03 | 0.00 0.00 | 3.35 3.35"]}, "curves_in_HSE06": {"columns": "x | Q in u½Å | the cell's energy in eV above its own minimum, of C_O–S_O(+3) | of C_O–S_O(+2). Brackets mark a point that the curve leaves out, as one charge's electrons are changing their state there or before it, and a dash one that wasn't obtained.", "points": ["-1.05 | -6.48 | 2.606 | 5.307", "-0.79 | -4.91 | 1.416 | 3.937", "-0.55 | -3.40 | 0.630 | 2.904", "-0.31 | -1.91 | 0.182 | 2.151", "0.00 | 0.00 | 0.000 | 1.455", "0.14 | 0.88 | 0.031 | 1.189", "0.29 | 1.77 | 0.115 | 0.934", "0.43 | 2.65 | 0.241 | 0.684", "0.57 | 3.53 | 0.403 | 0.443", "0.71 | 4.42 | 0.605 | 0.227", "0.86 | 5.30 | 0.858 | 0.065", "1.00 | 6.18 | 1.177 | 0.000", "1.22 | 7.52 | (1.750) | 0.212", "1.35 | 8.37 | – | 0.641", "1.50 | 9.26 | – | 1.445", "1.63 | 10.09 | – | 2.652"]}, "host_crystal": {"primitive_cell_Å": ["4.9192 0.0000 0.0000", "-2.4596 4.2602 0.0000", "0.0000 0.0000 5.4160"], "supercell_matrix": [[-2, 1, 0], [-2, -3, 0], [2, 1, 2]], "nearest_image_Å": 13, "means_over_directions_in_r²SCAN": {"optical_permittivity": 2.4, "static_permittivity": 4.5, "mean_longitudinal_optical_phonon_meV": 124}, "masses_of_one_band_and_valley_in_HSE06": {"electron": {"density_of_states": 0.49, "harmonic_mean": 0.49}, "hole": {"density_of_states": 4.2, "harmonic_mean": 3.0}}}, "notes_on_the_results": {"notes_with_values_in_HSE06_unless_they_name_another_method": ["In C_O–S_O(+3), S has left its site.", "The search for starts, in HSE06 or r²SCAN, met a state well under its own lowest C_O–S_O(+3), at this charge or another, in which the host had rearranged further or another defect had formed. That state wasn't taken as a start.", "In C_O–S_O(+2), S has left its site.", "The search for starts, in HSE06 or r²SCAN, met a state well under its own lowest C_O–S_O(+2), at this charge or another, in which the host had rearranged further or another defect had formed. That state wasn't taken as a start.", "In HSE06, DD-r²SCAN, HISS and r²SCAN the charge correction of C_O–S_O(+3) is large or fits poorly, so the level is less sure.", "In HSE06, DD-r²SCAN, HISS and r²SCAN an atom moves by over 0.6 Å, so one straight vibration describes the change only roughly.", "In r²SCAN the level lies outside the gap, so one of the two charges would give up its carrier to a band.", "A level that involves a strongly relaxed state can depend on the cell. "]}, "run_times": ["HSE06 relaxation and search for lower electronic states in our DFT code, 3 runs (144 atoms): 21 to 27 s each on one H100.", "HSE06 in our DFT code: both charges' relaxations, the points of both curves, and the searches for lower electronic states (144 atoms): 138 s on one H100.", "HSE06 relaxation of the perfect supercell, and band edges in the primitive cell, in our DFT code (144 atoms): 15 s on one H200.", "HSE06 electron–phonon couplings with the band edges in our DFT code (144 atoms): 113 s on one H100.", "DD-r²SCAN in our DFT code: both charges' relaxations, the points of both curves, and the searches for lower electronic states (144 atoms): 208 s on one H100.", "DD-r²SCAN relaxation of the perfect supercell, and band edges in the primitive cell, in our DFT code (144 atoms): 14 s on one H200.", "HISS in our DFT code: both charges' relaxations, the points of both curves, and the searches for lower electronic states (144 atoms): 203 s on one H100.", "HISS relaxation of the perfect supercell, and band edges in the primitive cell, in our DFT code (144 atoms): 24 s on one H200.", "r²SCAN in our DFT code: both charges' relaxations, the points of both curves, and the searches for lower electronic states (144 atoms): 738 s on 32 vCPUs (AMD EPYC 9755).", "r²SCAN relaxation of the perfect supercell, and band edges in the primitive cell, in our DFT code (144 atoms): 10 s on 32 vCPUs (AMD EPYC)."]}